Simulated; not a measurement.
{"formula": "La4InSb2", "space_group": "I-42d", "property": "electric field gradients and quadrupole couplings", "method": {"name": "r²SCAN+rVV10", "program": "dft", "known_error": "In our tests on 74 crystals, none a known magnet or with a U, 83 quadrupole couplings lay typically 10% from the measured ones, but small ones can be far off, and in four salts with nearly degenerate d orbitals Fe's Mössbauer splittings were mostly 1.6 to 3 times too large."}, "notes": ["The gradients are for atoms at rest. Vzz is the tensor's principal value of largest size. A coupling is the size of eQVzz/h, for the isotope's tabulated quadrupole moment Q (Stone, IAEA, INDC(NDS)-0833, 2021).", "Spin–orbit coupling is left out, which can move the gradients at and beside In and Sb. In our tests it moved some heavy elements' by next to nothing, and Bi's in Bi₂Se₃ by over half.", "The gradients are those of the magnetic state, whose order, uneven filling of the orbitals or slight distortion can give a site a gradient or an asymmetry that the structure's symmetry forbids. Where it makes a site's atoms differ, the largest is given. An NQR line leaves out the hyperfine field of that order, which would split it."], "caution": "Some of these results are doubtful; see the notes after them.", "structure": {"cell": {"a": 9.695, "c": 9.803}, "sites": [["La", "16e", 0.0702, 0.1792, 0.304], ["In", "4a", 0, 0, 0], ["Sb", "8d", 0.3761, 0.25, 0.125]], "relaxed_in": "r²SCAN+rVV10", "starting_structure": "a calculated one, made by putting other elements into a structure from the Materials Project or the Crystallography Open Database and relaxing it with the learned potential PET-OMat"}, "values": {"sites": {"La": {"Vzz_1e21_V_per_m2": -6.13, "asymmetry": 0.29, "isotope": "139La", "quadrupole_coupling_size_MHz": 30.5, "highest_NQR_line_MHz": 6.48}, "In": {"Vzz_1e21_V_per_m2": -0.18, "asymmetry": 0.0, "isotope": "115In", "quadrupole_coupling_size_MHz": 3.36, "highest_NQR_line_MHz": 0.561}, "Sb": {"Vzz_1e21_V_per_m2": 7.12, "asymmetry": 0.37, "Vzz_axis": "at right angles to c", "isotope": "121Sb", "quadrupole_coupling_size_MHz": 93.5, "highest_NQR_line_MHz": 27.3}}}, "ground_state": {"method": "r²SCAN+rVV10", "program": "dft", "energy_above_hull_meV_per_atom": 21, "magnetic_order": "ferromagnetic", "kind_of_order_is_decided_in_this_method": false}, "notes_on_the_results": {"notes": ["By Löwdin's projections, Sb's p orbital along the axis of Vzz holds 1.25 electrons, and the two across it 1.27 each on average. These counts move charge from anions to cations, so they compare only between sites with like neighbours, and to about 0.03 electron. In our tests an imbalance of under 0.2 electron followed the gradient poorly.", "At La and In, a coarser mesh of k-points may change the gradient by up to a quarter, or by 0.04 × 10²¹ V/m² where it is small.", "The remaining notes are on the crystal's structure and ground state.", "The magnetic order is undecided, since the lowest states are too close to rank with confidence. DFT often gives a metal weak moments that the real one lacks, so this one's may not be real."]}, "run_times": {"this_property": ["r²SCAN+rVV10 single point with electric field gradients, 2 runs (14 atoms, spin-polarised): 72 s (192 k-points) and 2.2 min (8×8×8 k-mesh) on 16 vCPUs (AMD EPYC).", "r²SCAN+rVV10 single point (14 atoms, 192 k-points, spin-polarised): 57 s on 16 vCPUs (AMD EPYC).", "Together these used 69 vCPU-minutes."]}}